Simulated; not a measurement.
{"formula": "Cu2ZnGeTe3S", "space_group": "Cm", "property": "point defect", "of": {"defect": "Te on S's site"}, "method": {"name": "HSE06 supercell at one k-point, with the atoms held where r²SCAN+rVV10 left them after a search in PBEsol, and corrected for its size", "program": "VASP 6.6.1, with our DFT code for the band gap and the permittivities, and pydefect 0.10.1 for the correction", "known_error": "This sort of defect wasn't checked systematically, but donors' levels deeper than 0.1 eV were 0.3 eV from measured ones on average, and anion vacancies' 0.5 eV; those tests had no host whose gap r²SCAN closes."}, "notes": ["Charges from +2 to −2 were calculated, in a supercell of 48 atoms whose images lie 10.9 Å apart. There, at one mean-value k-point, away from Γ, VASP relaxed 15 defect structures with PBEsol, and then, with r²SCAN+rVV10, the best at each charge that the defect held. A relaxation stops, often at its first step in the second functional, once it is predicted to gain under 4 meV more in the first or 8 meV in the second, and that gain is counted. One that runs out of steps may have up to 50 meV left. The size correction (after Kumagai and Oba) uses a static permittivity of 10.8 to 11.8 by axis, from our DFT code's perturbation theory with r²SCAN. That functional gives this crystal next to no gap, so the permittivity is a rough one, from a coarse k-mesh that avoids the points of high symmetry, and with the response to a field in HSE06.", "An electron that might trap itself beside it wasn't sought. Only the nearest neighbours are listed, so longer bonds may be left out.", "The remaining notes are on the crystal's structure and ground state.", "r²SCAN+rVV10 puts Cu's and Ag's filled d levels too high, so such a compound's gap is typically 0.6 to 1.1 eV too narrow, and can close."], "caution": "Some of these results are doubtful; see the notes after them.", "structure": {"cell": {"a": 8.185, "b": 8.263, "c": 7.051, "beta": 124.96}, "sites": [["Cu", "4b", 0, 0.2235, 0], ["Zn", "2a", 0.4655, 0, 0.4591], ["Ge", "2a", 0.0059, 0, 0.4673], ["Te", "2a", 0.613, 0, 0.2034], ["Te", "4b", 0.1221, 0.2503, 0.7407], ["S", "2a", 0.112, 0, 0.2246]], "relaxed_in": "r²SCAN+rVV10", "starting_structure": "a calculated one from the Open Quantum Materials Database"}, "values": {"host_band_gap_eV": 0.49, "stable_charges": [0], "transition_levels": []}, "ground_state": {"method": "r²SCAN+rVV10", "program": "our DFT code", "energy_above_hull_meV_per_atom": 61, "magnetic_order": "none"}, "notes_on_the_results": {"notes": ["VASP then ran HSE06 on one of the defect's structures and on the perfect cell, with the atoms held. Those are the states that were stable in r²SCAN or might become so, and the hybrid hasn't tested any other charge. The valence-band top is the perfect cell's highest level, moved by r²SCAN's step from its k-point to the true top, and the gap of 0.5 eV is HSE06's by our DFT code. Spin–orbit coupling is left out, and may narrow that gap by up to a few tenths of an eV.", "The defect is neutral at every Fermi level, with no level found in the gap. No positive state was found to be stable in the gap. No negative state was found to be stable in the gap.", "Counting from the valence-band top, the study from r²SCAN+rVV10's energies, in the same gap, has no level in the gap.", "At a charge of 0, it has 2 Cu at 2.51 Å, 1 Ge at 2.59 Å and 1 Zn at 2.62 Å, where S had 2 Cu at 2.26 Å, 1 Ge at 2.32 Å and 1 Zn at 2.37 Å.", "In r²SCAN+rVV10 the crystal's bands meet or nearly do, so its step to the valence-band top is rough."]}, "run_times": {"this_property": ["Our DFT code, r²SCAN single point, 2 runs (8 atoms): 25 s (60 k-points) and 35 s (200 k-points) on 4 vCPUs (Intel Xeon).", "Our DFT code, r²SCAN single point with band energies, 4 runs (8 atoms): from 14 s (100 k-points, bands at 4 k-points) to 1.8 min (128 k-points, bands at 1,053 k-points) on 4 vCPUs (Intel Xeon), summing to 3.5 min.", "Our DFT code, HSE06 single point with band energies, 2 runs (8 atoms, 75 k-points): 76 s (bands at 5 k-points) and 1.9 min (bands at 3 k-points) on 16 vCPUs (AMD EPYC).", "Our DFT code, HSE06 single point (8 atoms, 75 k-points): 72 s on 16 vCPUs (AMD EPYC).", "Our DFT code, r²SCAN DFPT permittivity and Born charges with their ground state, stopped by an error (8 atoms, 45 k-points): 2.5 min on 16 vCPUs (AMD EPYC).", "Our DFT code, HSE06 DFPT permittivity and Born charges with their ground state (8 atoms, 45 k-points): 14 min on 16 vCPUs (AMD EPYC).", "Our DFT code, r²SCAN DFPT Γ-point phonons with their ground state (8 atoms, 45 k-points): 30 min on 4 vCPUs (AMD EPYC 9R45).", "pydefect, finite-size charge corrections, 12 runs: 2 to 3 s each on 4 vCPUs (AMD EPYC), summing to 26 s.", "Its runs, timed or not, include those on the perfect crystal, and the semilocal search for the defect's structures."]}}